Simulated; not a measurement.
{"material": "amorphous SiO₂/largely crystalline HfO₂ with an oxide layer of 75% Na and 25% Dy", "family": "dipole layers between amorphous silica and largely crystalline hafnia", "design": {"dopant": "Na", "codopant": "Dy", "share": 25}, "added_cations_1e14_per_cm2": {"Dy": 1.81, "Na": 5.44}, "method": "Learned potentials made this structure. NEP89 quenched the two films, and PET-MAD relaxed them, and then, with every mass set to 25 u, melted the middle of the stack at 5000 K, held it at 3200 K for 4.5 ps, cooled it to 1400 K in 9 ps and then to 100 K, and relaxed it. r²SCAN in our DFT code at 500 eV (PAW, Γ point, dipole correction) then relaxed it for up to 12 steps, towards 0.12 eV/Å. Atoms tagged 0 stayed where the potentials put them, and those tagged 2 moved as one body. The undoped stacks' and crystalline oxides' values were calculated beforehand in our DFT code, with the same PAW files. A threshold shift is the vacuum step of a blank, which is the same stack with a layer of HfO₂, less this stack's. The learned potential is poor for open 4f shells, so it melted Y in place of Dy, and only the DFT relaxation tells the two apart. There Dy is trivalent, with its 4f electrons held in the core, so their levels are left out of the gap.", "check_against_measurements": "This method missed its check: for six elements, differences between mean shifts were 0.32 V off, where 0.25 was allowed and predicting no change gives 0.44. That supports a large change's direction, and not its size. The other quantities are unchecked. Measured with Dy alone, in other stacks: about −0.25 V from a 1 nm cap, of which an unknown share reached the interface (Van Elshocht et al., Journal of Vacuum Science and Technology B 27, 209, 2009). No measured shift was compared for Na.", "limits": "There is no silicon channel, gate metal or fixed charge, and the layer was put at the interface by hand. The potentials have no explicit long-range electrostatics. PET-MAD's energies favour large dipoles more than r²SCAN's do, so it probably exaggerates differences between layers. The slab's free faces can set its gap. The melt's height is fixed by an assumed volume for each oxide, which the added thickness mostly repeats.", "note": "This is one small glass. Its step scatters from glass to glass by 0.6 to 1.2 V, depending on the layer, so only the mean of many is a prediction. A state's shares are as our DFT code divides it among the atoms, and another division would give other shares.", "caution": "Some of these results are doubtful; see the notes after them.", "zero_of_the_shifts": "The blank only adds HfO₂ to HfO₂, which should shift nothing, yet its vacuum step lies 0.26 ± 0.05 V from that of the stack with no layer, for an unknown cause. So the zero of these shifts is unsure by about that much, and those from the blank were mostly more negative than the measured ones.", "threshold_shift_of_all_cells_V": {"mean": -1.34, "standard_error": 0.082, "cells": 127, "mean_from_the_stack_with_no_layer": -1.087}, "r2SCAN": {"vacuum_step_hafnia_less_silica_eV": -0.466, "slab_gap_eV": 4.149, "highest_filled_state_shares": {"O": 0.95, "Si": 0.01, "Hf": 0.02, "Na": 0.0, "Dy": 0.02}, "lowest_empty_state_shares": {"O": 0.39, "Si": 0.0, "Hf": 0.61, "Na": 0.0, "Dy": 0.0}, "threshold_shift_V": -1.16, "largest_force_left_eV_per_angstrom": 0.114, "dopants": {"Dy": {"effective_coordination_number": 4.77, "oxygen_bond_angstrom": 2.237, "share_of_its_oxygens_on_Si": 0.27, "share_of_its_oxygens_on_Hf": 0.82}, "Na": {"effective_coordination_number": 3.63, "oxygen_bond_angstrom": 2.312, "share_of_its_oxygens_on_Si": 0.71, "share_of_its_oxygens_on_Hf": 0.38}}, "Si_O_Si_bridges": 44, "oxygens_on_one_Si": 8, "O_O_bonds": 0}, "structure_from_the_learned_potentials": {"cell_angstrom": [10.5, 10.5, 28.0], "elements": "O Si O O O O O O O O O O O Si Si Si O O Si Si O O O O Si Si O Si Si O Si O Si O O O O Si O Si Si O O O Si O O O O O Si O O O O O O O Si O Si O Si O O Si Si Si Si O O O O Hf O O O Hf O O O Hf O O Hf O O Hf Hf O O Hf O O O O Hf O O O O Hf Hf O Hf O Hf Hf O Hf O O O Hf O O Hf O O Hf O O O Hf Hf O Hf O O O O Hf Hf O O Hf O O O O O Hf O O O Na O Dy Na O Na O O Na Na O Dy Na", "tags": "10011000111011110011001000001110011011000111110101101001111000011100110012112122211122112221111112212122222121121222112122112111221221122111222111111111111111", "positions_angstrom": [[9.523, 7.207, 11.961], [8.002, 7.991, 5.9], [7.133, 3.147, 7.271], [7.955, 6.573, 9.322], [0.993, 6.276, 10.228], [8.863, 3.274, 5.363], [6.727, 7.056, 5.513], [1.797, 2.548, 8.35], [0.855, 8.61, 11.419], [2.854, 0.459, 12.814], [3.427, 6.102, 10.963], [3.029, 1.208, 6.436], [9.346, 9.905, 12.428], [4.223, 10.477, 12.117], [9.975, 3.4, 11.686], [3.167, 6.26, 12.581], [7.755, 9.486, 5.238], [6.931, 1.698, 5.014], [7.056, 4.649, 11.746], [4.71, 8.39, 14.203], [6.109, 5.636, 7.646], [7.339, 0.576, 7.374], [10.366, 3.231, 10.12], [2.779, 5.827, 8.252], [5.842, 5.8, 6.059], [6.678, 1.872, 8.141], [9.803, 2.257, 7.819], [6.895, 0.259, 5.816], [4.272, 8.775, 9.332], [1.53, 6.403, 12.829], [0.622, 6.956, 11.65], [10.271, 7.116, 8.031], [10.006, 3.238, 6.5], [9.448, 1.949, 12.251], [6.551, 5.532, 12.956], [5.298, 10.439, 5.818], [6.284, 5.131, 10.338], [6.355, 1.783, 11.194], [10.113, 4.796, 6.946], [2.876, 5.554, 6.652], [8.895, 7.682, 8.689], [6.909, 2.043, 9.695], [7.242, 0.573, 11.748], [4.287, 9.532, 10.753], [9.699, 8.778, 11.388], [0.833, 3.696, 12.482], [8.03, 8.326, 7.484], [6.543, 3.133, 12.02], [1.516, 6.285, 6.067], [5.158, 9.71, 13.279], [8.458, 0.775, 12.799], [4.183, 9.732, 7.983], [4.832, 1.361, 11.482], [0.881, 2.665, 5.851], [4.234, 6.1, 5.928], [9.234, 8.795, 9.832], [2.797, 8.058, 9.316], [3.641, 7.706, 13.134], [2.517, 6.493, 9.675], [3.01, 3.944, 6.458], [10.464, 6.344, 6.607], [6.355, 4.455, 5.244], [4.367, 0.51, 7.021], [8.722, 4.494, 11.742], [0.488, 0.664, 9.661], [6.371, 6.229, 9.15], [2.219, 2.569, 6.77], [7.271, 3.165, 5.658], [0.363, 2.107, 9.06], [5.42, 7.592, 9.268], [9.401, 7.14, 5.601], [5.075, 1.674, 7.924], [4.246, 10.172, 18.631], [9.273, 10.157, 22.558], [3.909, 7.402, 19.283], [6.58, 10.364, 17.071], [5.773, 8.694, 21.165], [9.1, 6.024, 18.817], [2.273, 0.916, 20.978], [2.274, 3.442, 21.166], [7.524, 0.951, 22.934], [7.562, 8.801, 17.838], [2.051, 4.441, 17.701], [9.042, 7.291, 17.249], [7.522, 7.575, 21.455], [4.022, 6.201, 22.926], [5.66, 7.217, 14.72], [4.023, 3.498, 17.451], [2.274, 10.159, 22.559], [4.024, 9.009, 22.986], [9.271, 0.911, 20.975], [5.914, 0.902, 18.74], [7.601, 2.15, 19.276], [9.797, 4.486, 17.767], [2.485, 1.953, 17.253], [7.508, 7.375, 19.375], [5.479, 5.125, 14.83], [4.024, 0.951, 22.93], [2.274, 8.692, 21.167], [3.906, 9.03, 15.472], [5.774, 6.168, 20.973], [2.383, 6.02, 18.86], [4.023, 2.326, 21.459], [9.273, 3.437, 21.17], [5.774, 4.91, 22.555], [7.52, 3.761, 22.985], [4.022, 7.577, 21.456], [0.649, 3.04, 17.189], [7.522, 9.009, 22.981], [3.812, 8.596, 17.45], [4.068, 2.119, 19.325], [0.525, 3.758, 22.985], [5.737, 7.818, 17.542], [5.774, 10.16, 22.558], [9.275, 8.688, 21.167], [0.521, 6.199, 22.935], [9.165, 0.868, 18.893], [4.111, 4.843, 19.11], [9.277, 6.161, 20.974], [2.495, 0.806, 18.858], [2.268, 6.165, 20.976], [4.024, 3.76, 22.984], [0.881, 3.016, 15.286], [0.442, 8.323, 17.172], [0.523, 7.572, 21.46], [2.297, 7.203, 17.196], [5.681, 6.113, 18.732], [7.508, 10.094, 19.365], [0.524, 9.008, 22.986], [7.523, 6.202, 22.926], [5.746, 2.398, 17.349], [2.273, 4.909, 22.558], [7.522, 2.324, 21.46], [0.499, 6.984, 19.221], [7.337, 4.967, 18.646], [0.524, 2.323, 21.459], [5.773, 3.443, 21.164], [4.129, 3.471, 15.35], [3.71, 5.025, 13.411], [0.572, 1.8, 19.221], [5.776, 0.917, 20.977], [9.274, 4.908, 22.558], [0.521, 0.949, 22.93], [1.869, 9.632, 17.938], [5.112, 5.27, 16.892], [8.45, 6.112, 14.086], [9.376, 1.916, 17.161], [7.724, 3.442, 17.138], [0.949, 0.694, 11.752], [9.525, 9.735, 17.784], [1.914, 9.103, 13.95], [0.352, 8.828, 15.389], [8.055, 0.86, 14.297], [1.04, 9.332, 8.77], [5.992, 0.872, 15.15], [7.224, 4.424, 15.314], [2.429, 3.124, 13.895], [9.692, 0.298, 15.584]]}, "structure_after_r2SCAN": {"cell_angstrom": [10.5, 10.5, 28.0], "elements": "O Si O O O O O O O O O O O Si Si Si O O Si Si O O O O Si Si O Si Si O Si O Si O O O O Si O Si Si O O O Si O O O O O Si O O O O O O O Si O Si O Si O O Si Si Si Si O O O O Hf O O O Hf O O O Hf O O Hf O O Hf Hf O O Hf O O O O Hf O O O O Hf Hf O Hf O Hf Hf O Hf O O O Hf O O Hf O O Hf O O O Hf Hf O Hf O O O O Hf Hf O O Hf O O O O O Hf O O O Na O Dy Na O Na O O Na Na O Dy Na", "tags": "10011000111011110011001000001110011011000111110101101001111000011100110012112122211122112221111112212122222121121222112122112111221221122111222111111111111111", "positions_angstrom": [[9.632, 7.278, 12.0], [8.002, 7.991, 5.9], [7.133, 3.147, 7.271], [7.968, 6.572, 9.318], [1.039, 6.298, 10.246], [8.863, 3.274, 5.363], [6.727, 7.056, 5.513], [1.797, 2.548, 8.35], [0.947, 8.656, 11.354], [3.017, 0.574, 12.772], [3.504, 6.078, 10.916], [3.029, 1.208, 6.436], [9.497, 9.984, 12.4], [4.365, 10.537, 12.059], [10.148, 3.459, 11.656], [3.29, 6.274, 12.538], [7.755, 9.486, 5.238], [6.931, 1.698, 5.014], [7.225, 4.685, 11.675], [4.916, 8.39, 14.069], [6.109, 5.636, 7.646], [7.339, 0.576, 7.374], [10.435, 3.255, 10.078], [2.779, 5.827, 8.252], [5.842, 5.8, 6.059], [6.678, 1.872, 8.141], [9.803, 2.257, 7.819], [6.895, 0.259, 5.816], [4.304, 8.776, 9.323], [1.664, 6.473, 12.818], [0.722, 7.014, 11.664], [10.271, 7.116, 8.031], [10.006, 3.238, 6.5], [9.61, 2.026, 12.251], [6.736, 5.63, 12.831], [5.298, 10.439, 5.818], [6.356, 5.077, 10.292], [6.503, 1.841, 11.187], [10.113, 4.796, 6.946], [2.876, 5.554, 6.652], [8.895, 7.682, 8.689], [6.978, 2.087, 9.669], [7.411, 0.635, 11.706], [4.341, 9.609, 10.694], [9.791, 8.829, 11.37], [1.048, 3.742, 12.372], [8.03, 8.326, 7.484], [6.724, 3.176, 12.025], [1.516, 6.285, 6.067], [5.326, 9.73, 13.147], [8.613, 0.854, 12.773], [4.183, 9.732, 7.983], [4.983, 1.424, 11.461], [0.881, 2.665, 5.851], [4.234, 6.1, 5.928], [9.253, 8.79, 9.833], [2.836, 8.058, 9.324], [3.817, 7.727, 13.014], [2.552, 6.49, 9.676], [3.01, 3.944, 6.458], [10.464, 6.344, 6.607], [6.355, 4.455, 5.244], [4.367, 0.51, 7.021], [8.888, 4.551, 11.688], [0.479, 0.655, 9.65], [6.388, 6.218, 9.146], [2.219, 2.569, 6.77], [7.271, 3.165, 5.658], [0.371, 2.098, 9.048], [5.454, 7.594, 9.271], [9.401, 7.14, 5.601], [5.075, 1.674, 7.924], [4.588, 10.089, 18.452], [9.633, 10.06, 22.33], [4.252, 7.304, 19.068], [6.892, 10.26, 16.867], [6.133, 8.596, 20.936], [9.447, 5.922, 18.579], [2.633, 0.819, 20.75], [2.634, 3.344, 20.938], [7.884, 0.853, 22.706], [7.907, 8.714, 17.636], [2.392, 4.345, 17.473], [9.382, 7.191, 17.02], [7.882, 7.478, 21.226], [4.381, 6.104, 22.698], [5.842, 7.21, 14.584], [4.352, 3.397, 17.258], [2.633, 10.061, 22.331], [4.384, 8.912, 22.758], [9.631, 0.814, 20.747], [6.262, 0.816, 18.523], [7.952, 2.066, 19.043], [10.141, 4.392, 17.523], [2.844, 1.852, 17.03], [7.868, 7.276, 19.15], [5.727, 5.074, 14.67], [4.383, 0.854, 22.701], [2.633, 8.594, 20.939], [4.143, 9.065, 15.33], [6.134, 6.07, 20.745], [2.731, 5.923, 18.632], [4.383, 2.229, 21.231], [9.633, 3.339, 20.942], [6.133, 4.813, 22.327], [7.88, 3.664, 22.756], [4.382, 7.48, 21.228], [0.994, 2.931, 16.976], [7.882, 8.912, 22.753], [4.156, 8.517, 17.286], [4.419, 2.038, 19.092], [0.884, 3.661, 22.756], [6.079, 7.727, 17.35], [6.134, 10.062, 22.33], [9.635, 8.591, 20.938], [0.88, 6.102, 22.706], [9.513, 0.786, 18.674], [4.456, 4.745, 18.908], [9.636, 6.063, 20.745], [2.841, 0.715, 18.64], [2.627, 6.068, 20.748], [4.384, 3.663, 22.756], [1.199, 2.85, 15.075], [0.784, 8.227, 16.975], [0.882, 7.474, 21.232], [2.651, 7.118, 16.979], [6.031, 6.021, 18.522], [7.849, 10.011, 19.149], [0.884, 8.91, 22.758], [7.882, 6.105, 22.698], [6.091, 2.311, 17.119], [2.633, 4.812, 22.329], [7.882, 2.226, 21.232], [0.846, 6.881, 18.984], [7.68, 4.878, 18.381], [0.883, 2.226, 21.23], [6.133, 3.346, 20.936], [4.476, 3.352, 15.124], [3.855, 5.035, 13.34], [0.924, 1.724, 18.99], [6.136, 0.82, 20.749], [9.633, 4.811, 22.33], [0.881, 0.851, 22.702], [2.212, 9.537, 17.745], [5.393, 5.201, 16.694], [8.686, 6.089, 14.012], [9.719, 1.818, 16.941], [8.064, 3.342, 16.888], [1.079, 0.72, 11.714], [9.878, 9.634, 17.605], [2.191, 9.197, 13.882], [0.604, 8.742, 15.2], [8.209, 0.936, 14.27], [1.07, 9.328, 8.755], [6.133, 0.946, 15.091], [7.493, 4.392, 15.103], [2.739, 3.017, 13.696], [9.928, 0.187, 15.397]]}, "notes_on_the_results": {"known_limit": "Where our DFT code holds a lanthanide's 4f shell in the core, it uses pslibrary's PAW files with an added f projector. That projector was set by agreement with VASP, so a repeat in VASP isn't wholly independent. "}, "run_times": ["melt and quench of 2 cells with the learned potential PET-MAD, 64 runs (158 atoms): 2,603 to 5,170 s each on 4 vCPUs (AMD EPYC, Intel Xeon).", "r²SCAN relaxation in our DFT code, 127 runs (158 atoms): 119 to 779 s each on 16 vCPUs (AMD EPYC, Intel Xeon).", "HSE06 single point in our DFT code, 4 runs (158 atoms): 431 to 1,361 s each on 16 vCPUs (AMD EPYC, Intel Xeon)."]}